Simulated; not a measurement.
{"formula": "Sc4Cr2Si3C3", "space_group": "C2/c", "property": "plasma frequency and Fermi velocity", "method": {"name": "r²SCAN", "program": "The DFT code and BoltzTraP2 26.3.1", "known_error": "In our tests on 28 metals, its plasma frequencies missed the measured ones by 13% in the median and were mostly too high, most of all in the magnets Fe and FeSn, at 1.7 and 2.6 times the measured."}, "notes": ["BoltzTraP2 interpolated the bands from 9669 irreducible k-points. The sums over the Fermi surface are at 300 K, without spin–orbit coupling. The plasma frequency is Drude's, unscreened. All electrons are taken to have one mean free path λ, which isn't calculated. Correlations that make electrons heavier are left out.", "These are the figures of the magnetic order that is given, and can change much with that order.", "The remaining notes are on the crystal's structure and ground state.", "r²SCAN puts the magnetic metals Cr, Fe and Co too low in energy beside many of their compounds, so one that has been made can seem unstable, most of all where that element is among its competing phases.", "r²SCAN can give a metal moments that are too large, or that the real one lacks, and can choose the wrong order."], "caution": "Some of these results are doubtful; see the notes after them.", "values": {"plasma_frequency_eV": 1.14, "rms_fermi_velocity_1e5_m_per_s": 1.62, "resistivity_times_mean_free_path_1e-16_ohm_m2": 74.8, "lowest_plasma_frequency_eV": 0.97, "highest_plasma_frequency_eV": 1.29, "resistivity_times_mean_free_path_along_best_axis_1e-16_ohm_m2": 70.8, "resistivity_times_mean_free_path_along_worst_axis_1e-16_ohm_m2": 77.3}, "structure": {"cell": {"a": 9.519, "b": 5.523, "c": 13.125, "beta": 103.98}, "sites": [["Sc", "8f", 0.1169, 0.0772, 0.0998], ["Sc", "8f", 0.2133, 0.0864, 0.4002], ["Cr", "8f", 0.0615, 0.413, 0.9219], ["Si", "4e", 0, 0.8363, 0.25], ["Si", "8f", 0.1268, 0.4595, 0.2489], ["C", "4c", 0.25, 0.25, 0], ["C", "8f", 0.0772, 0.2685, 0.5]], "relaxed_in": "r²SCAN", "starting_structure": "a calculated one from the Open Quantum Materials Database"}, "ground_state": {"method": "r²SCAN", "program": "dft", "energy_above_hull_meV_per_atom": 56, "magnetic_order": "antiferromagnetic"}, "notes_on_the_results": {"notes": ["The plasma frequency is 1.29 eV at 6° from a, 1.13 along b and 0.97 at 6° from the normal to the ab plane, with a root mean square of 1.14. On their own k-mesh, these sums have 0.26 states per eV and atom at the Fermi level.", "The resistivity times λ is 70.8 × 10⁻¹⁶ Ω m² at 14° from a, 76.5 along b and 77.3 at 14° from the normal to the ab plane, with a harmonic mean of 74.8.", "In this method it has few carriers, whose number rests on a slight overlap of the bands, so these figures are only rough."]}, "run_times": {"this_property": ["r²SCAN single point with band energies, 37 runs (24 atoms, 300 k-points, spin-polarised): from 2.1 min (bands at 509 k-points) to 7.8 min (bands at 452 k-points) on 16 vCPUs, summing to 3.0 h.", "BoltzTraP2, band interpolation and Boltzmann transport, 4 runs (24 atoms, 18 bands): from 5 s (524 irreducible k-points) to 11 s (1,357 irreducible k-points) on 4 vCPUs (AMD EPYC), summing to 28 s.", "BoltzTraP2, band interpolation and Boltzmann transport, 2 runs (24 atoms, 18 bands): 37 s (3,655 irreducible k-points) and 9.0 min (9,669 irreducible k-points) on 32 vCPUs.", "Together these used 53 vCPU-hours."]}}